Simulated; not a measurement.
{"formula": "CaPtGeO6", "space_group": "P-31c", "property": "effective masses", "method": {"name": "r²SCAN without spin–orbit coupling or phonons, as the bare bands' conductivity masses, averaged over each edge's carriers at 300 K", "program": "The DFT code and BoltzTraP2 26.3.1"}, "notes": ["A carrier's mass is the harmonic mean over directions.", "The distance to the next band is the least at one k-point, among the states within 0.1 eV of the edge.", "The moments are held in their order, which a real crystal may have lost at 300 K. Another order, even of nearly the same energy, can halve or double a heavy mass.", "Values are capped at 50 mₑ. A heavier mass is only rough, and the interpolation's noise can make it far too light.", "Coordinates of k are in the reciprocal axes of the conventional cell.", "The remaining notes are on the crystal's structure and ground state.", "With spin–orbit coupling a gap in r²SCAN is usually too narrow, so it needn't be nearer the real one than the gap without.", "The magnetic orders were compared without spin–orbit coupling, which is strong on Pt, and can change which is lowest.", "r²SCAN can choose the wrong magnetic order, or give one to a crystal that really has none."], "caution": "Some of these results are doubtful; see the notes after them.", "values": {"electron_mass_mₑ": 8.1, "electron_masses_by_direction_mₑ": {"in the ab plane": 5.4, "along c": "over 50"}, "electron_density_of_states_mass_mₑ": 16, "effective_density_of_conduction_states_at_300_K_per_cm3": 1.5e+21, "conduction_bottom_at": "A", "distance_to_the_next_conduction_band_of_its_spin_eV": 0.0, "hole_mass_mₑ": 1.5, "hole_masses_by_direction_mₑ": {"in the ab plane": 1.0, "along c": "over 50"}, "hole_density_of_states_mass_mₑ": 3.5, "effective_density_of_valence_states_at_300_K_per_cm3": 1.7e+20, "valence_top_at": "near k = (0.33, 0.33, 0.17)", "distance_to_the_next_valence_band_of_its_spin_eV": 0.24}, "structure": {"cell": {"a": 5.067, "c": 10.054}, "sites": [["Ca", "2b", 0, 0, 0], ["Pt", "2c", "1/3", "2/3", 0.25], ["Ge", "2d", "2/3", "1/3", 0.25], ["O", "12i", 0.0089, 0.3682, 0.6469]], "relaxed_in": "r²SCAN", "starting_structure": "a calculated one from the Alexandria database"}, "ground_state": {"method": "r²SCAN", "program": "dft", "energy_above_hull_meV_per_atom": 99, "magnetic_order": "antiferromagnetic"}, "notes_on_the_results": {"notes": ["Spin–orbit coupling, which is left out, takes much of r²SCAN's gap, so the real masses may be far from these, and even several times lighter.", "Electrons, whose edge lies at A: 5.42 mₑ in the ab plane and 300 along c, with a harmonic mean of 8.06. Their density-of-states mass, with all bands and valleys, is 15.5 mₑ. Two bands of one spin meet at the edge, to within 5 meV.", "Holes, whose edge lies at a point near k = (0.33, 0.33, 0.17): 1.02 mₑ in the ab plane and 110 along c, with a harmonic mean of 1.53. Their density-of-states mass, with all bands and valleys, is 3.54 mₑ. At the edge's own wavevector, the next band of its spin lies 0.39 eV lower. Among the states within 0.1 eV of the edge, that vertical distance falls to about 0.24 eV.", "The gap of these bands, 0.22 eV, is well under HSE06's, 0.57, but HSE06 can overstate the gaps of such compounds, so either may be the nearer.", "The real crystal may be a metal, without these band edges.", "The remaining notes are on the crystal's structure and ground state.", "Without a U, the gap in r²SCAN of a compound with moments on an open d shell can be several times too narrow.", "By the formula's charges, its Pt has four 5d electrons, and in an octahedron spin–orbit coupling usually leaves such an ion with no moment (J = 0). So the real crystal may well have no moments on Pt, and no order of them. In our tests K₂OsBr₆ and Ba₂YIrO₆ kept their moments even with the coupling, though both are really non-magnetic (Warzanowski et al., doi:10.1103/PhysRevB.108.125120, 2023; and Hammerath et al., arXiv:1707.06027, 2017)."], "on_the_method": {"known_error": "We have no test on magnets or on bands as narrow as its electrons', whose masses depend strongly on the functional, and whose real carriers often hop as small polarons."}}, "run_times": {"this_property": ["r²SCAN single point with band energies, 6 runs (18 atoms, 256 k-points, spin-polarised): from 16 s (bands at 2 k-points) to 72 s (bands at 320 k-points) on 16 vCPUs (AMD EPYC), summing to 4.4 min.", "BoltzTraP2, band interpolation and Boltzmann transport (18 atoms, 10 bands, 414 irreducible k-points): 8 s on 4 vCPUs (AMD EPYC).", "Together these used 71 vCPU-minutes."]}}